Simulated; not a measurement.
{"formula": "Mn4ZnC2As", "space_group": "P-6m2", "property": "relaxed structure and formation energy", "method": {"name": "r²SCAN", "program": "dft", "known_error": "On magnetic metals in our tests, it missed measured formation enthalpies by 0.08 eV per atom and volumes by 2% on average. Its competing phases and elements may have used any of our builds. Put on one zero, their energies agreed within 0.13 meV per atom in nine of ten, but about one magnetic run in fifty ended in another state."}, "notes": ["A learned potential took the relaxation's first steps, and DFT finished it. No distortion of lower symmetry was looked for, except any that an order of spins or orbitals brings, so the crystal may be unstable against one.", "The hull is built from a list of measured and predicted phases of these elements, in the same method. Most of those were relaxed by a learned potential and then loosely by DFT, which in a few left the potential's cell as it was.", "In our tests the cohesive energies of 22 transition metals missed by 0.4 eV per atom on average, and a compound carries its elements' errors in proportion.", "The states at the Fermi level are averaged over about 0.1 eV.", "A label such as Mn1 counts that element's sites, in the structure's order.", "Our list of phases has no other structure of this formula, so none was compared.", "r²SCAN can give a metal moments that are too large, or that the real one lacks, and can choose the wrong order."], "caution": "Some of these results are doubtful; see the notes after them.", "structure": {"cell": {"a": 2.986, "c": 11.757}, "sites": [["Mn", "2g", 0, 0, 0.348], ["Mn", "2h", "1/3", "2/3", 0.1749], ["Zn", "1a", 0, 0, 0], ["C", "2i", "2/3", "1/3", 0.2524], ["As", "1d", "1/3", "2/3", 0.5]], "relaxed_in": "r²SCAN", "before_relaxation": {"source": "a calculated one from the Open Quantum Materials Database", "space_group": "P-6m2", "cell": {"a": 2.961, "c": 11.839}, "sites": [["Mn", "2g", 0, 0, 0.3457], ["Mn", "2h", "1/3", "2/3", 0.1755], ["Zn", "1a", 0, 0, 0], ["C", "2i", "2/3", "1/3", 0.2547], ["As", "1d", "1/3", "2/3", 0.5]]}}, "values": {"formation_energy_eV_per_atom": -0.049, "energy_above_hull_meV_per_atom": 148, "cohesive_energy_eV_per_atom": 4.11, "band_gap_eV": 0.0, "states_at_fermi_level_per_eV_per_atom": 0.27, "unenhanced_sommerfeld_coefficient_mJ_per_K2_per_mol_of_atoms": 0.63, "density_g_per_cm3": 7.02, "volume_Å3_per_atom": 11.35, "magnetic_order": "antiferromagnetic", "kind_of_order_is_decided_in_this_method": false, "net_moment_μB_per_formula_unit": 0.0, "dimensions_of_bonding": 3, "is_polar": false, "nearest_neighbours_Å": {"Mn–C": 1.95, "Mn–As": 2.48, "Mn–Zn": 2.68}, "neighbours": {"Mn1": "3 C at 2.06 Å, 3 As at 2.48 Å and 9 Mn (3 at 2.67 and 6 at 2.99 Å) [MnC₃As₃ octahedron, angles 74 to 96°]", "Mn2": "3 C at 1.95 Å, 9 Mn (3 at 2.67 and 6 at 2.99 Å) and 3 Zn at 2.68 Å", "Zn": "6 Mn at 2.68 Å and 6 Zn at 2.99 Å", "C": "6 Mn (3 at 1.95 and 3 at 2.06 Å)", "As": "6 Mn at 2.48 Å"}, "lowest_mixture_of_other_formulas": [{"formula": "Mn3ZnC", "space_group": "Pm-3m", "share_of_atoms": 0.508, "formation_energy_eV_per_atom": -0.117, "structure_is_from": "the Materials Project"}, {"formula": "Mn3As2", "space_group": "Ibam", "share_of_atoms": 0.312, "formation_energy_eV_per_atom": -0.43, "structure_is_from": "our own calculations"}, {"formula": "C", "share_of_atoms": 0.148}, {"formula": "MnZn3", "space_group": "Pm-3m", "share_of_atoms": 0.031, "formation_energy_eV_per_atom": -0.101, "structure_is_from": "the Materials Project"}], "energy_above_that_mixture_meV_per_atom": 148}, "notes_on_the_results": {"notes": ["Through its 3 C and 3 As, Mn1 shares a face with 1 Mn, edges with 9 Mn, and corners with 9 Mn (Mn–C/As–Mn 139 to 175°). Through its 3 C, Mn2 shares edges with 3 Mn, and corners with 9 Mn (Mn–C–Mn 100 to 175°). That count leaves out Zn.", "The formation energy is relative to antiferromagnetic δ-Mn (lower in r²SCAN than its usual form), hcp Zn, graphite and black As (not its usual form).", "The magnetic order is undecided, since the lowest states are too close to rank with confidence.", "Against the structure on which the magnetic orders were first compared, the lowest one's relaxation strains the crystal by up to 2.0% and shifts atoms by up to 0.04 Å.", "It has no gap, as the valence and conduction bands overlap, by at least 0.46 eV."]}, "run_times": {"relaxation_and_ground_state": ["The learned potential PET-OMat, first guess at the structure, which DFT may not use (8 atoms): 14 s on 4 vCPUs (AMD EPYC).", "r²SCAN single point, 20 runs: from 12 s (8 atoms, 128 k-points, spin-polarised) to 30 s (8 atoms, 1,280 k-points, spin-polarised) on 4 vCPUs, summing to 6.6 min.", "r²SCAN single point, 11 runs (16 atoms, spin-polarised): from 9 s (392 k-points, light settings) to 20 s (867 k-points) on 16 vCPUs, summing to 2.9 min.", "r²SCAN relaxation, 8 runs (spin-polarised): from 16 s (8 atoms, 676 k-points, 7 steps) to 49 s (16 atoms, 240 k-points, 7 steps) on 16 vCPUs, summing to 3.9 min.", "r²SCAN single point with band energies, 4 runs (16 atoms, 867 k-points, spin-polarised): from 19 s (bands at 21 k-points) to 78 s (bands at 362 k-points) on 16 vCPUs (AMD EPYC), summing to 2.6 min.", "Together these used 2.9 vCPU-hours."]}}